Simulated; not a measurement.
{"formula": "RhPdZn6", "space_group": "Fmmm", "property": "electric field gradients and quadrupole couplings", "method": {"name": "r²SCAN", "program": "our DFT code", "known_error": "In our tests on 74 crystals, 83 quadrupole couplings of various elements lay typically 10% from the measured ones, and within 25% four times in five, though small ones can be far off."}, "notes": ["The gradients are for atoms at rest. Vzz is the tensor's principal value of largest size. A coupling is the size of eQVzz/h, for the isotope's tabulated quadrupole moment Q (Stone, IAEA, INDC(NDS)-0833, 2021). A site's number counts its element's sites in the structure's order.", "The gradient at Pd is what is left of large parts that cancel. In our repeats of gradients over 0.3 × 10²¹ V/m² that passed our other checks, our DFT code's and VASP's sizes differed by over a quarter at 3 of 36 sites of Pd and 12 of 55 of Pt."], "caution": "Some of these results are doubtful; see the notes after them.", "structure": {"cell": {"a": 5.717, "b": 7.213, "c": 10.769}, "sites": [["Rh", "4a", 0, 0, 0], ["Pd", "4b", 0, 0, 0.5], ["Zn", "8i", 0, 0, 0.2462], ["Zn", "16j", 0.25, 0.25, 0.121]], "relaxed_in": "r²SCAN", "starting_structure": "a calculated one from the Alexandria database"}, "values": {"sites": {"Rh": {"Vzz_1e21_V_per_m2": 3.65, "asymmetry": 0.99}, "Pd": {"Vzz_1e21_V_per_m2": -7.14, "asymmetry": 0.16, "isotope": "105Pd", "quadrupole_coupling_size_MHz": 114, "highest_NQR_line_MHz": 34.0}, "Zn1": {"Vzz_1e21_V_per_m2": -4.76, "asymmetry": 0.26, "Vzz_axis": "along c (along its bonds to Pd and Rh)", "isotope": "67Zn", "quadrupole_coupling_size_MHz": 14.0, "highest_NQR_line_MHz": 4.16}, "Zn2": {"Vzz_1e21_V_per_m2": 1.9, "asymmetry": 0.89, "Vzz_axis": "at 90° to its shortest bond (to Zn)", "isotope": "67Zn", "quadrupole_coupling_size_MHz": 5.6, "highest_NQR_line_MHz": 1.51}}}, "ground_state": {"method": "r²SCAN", "program": "our DFT code", "energy_above_hull_meV_per_atom": 90, "magnetic_order": "none"}, "notes_on_the_results": {"notes": ["At Rh and Pd, a coarser mesh of k-points may change the gradient by up to a quarter, or by 0.04 × 10²¹ V/m² where it is small.", "Where the asymmetry is near 1, Vzz's sign and axis say little."]}, "run_times": {"this_property": ["Our DFT code, r²SCAN single point with electric field gradients, 2 runs (8 atoms): 24 s (1,620 k-points) and 38 s (3,888 k-points) on 16 vCPUs (Intel Xeon)."]}}